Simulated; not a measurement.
{"formula": "La2HfO5", "space_group": "Cmcm", "property": "refractive index and optical absorption", "method": {"name": "r²SCAN by independent particles, moved to HSE06's gap, without excitons, local fields, phonons or spin–orbit coupling", "program": "dft", "known_error": "In our tests on 54 crystals with direct gaps over 1.2 eV, it missed the refractive index measured below the gap by 3% on average, while Abbe numbers were about a quarter too high, and absorption near the edge was often only half the measured."}, "notes": ["r²SCAN misplaces the f levels of La, so the transitions from or to them are unreliable.", "The remaining notes are on the crystal's structure and ground state.", "The gap in r²SCAN is typically 20 to 30% too narrow, by our tests."], "caution": "The crystal's structure or ground state is in some doubt; see the notes after the results.", "values": {"refractive_index_at_long_wavelengths": 1.9, "electronic_permittivity": 3.62, "refractive_index_at_589_nm": 1.93, "refractive_index_at_589_nm_by_polarisation": {"along a": 1.91, "along b": 1.95, "along c": 1.93}, "birefringence_at_long_wavelengths": 0.04, "birefringence_at_589_nm": 0.042, "abbe_number": 41, "onset_of_direct_absorption_at_1_per_μm_eV": 5.48, "onset_above_band_gap_eV": 0.44, "onset_of_direct_absorption_at_10_per_μm_eV": 6.22, "direct_absorption_at_589_nm_per_μm": 0, "efficiency_of_an_ideal_solar_cell_0.5_μm_thick_by_direct_absorption_percent": 0.0}, "structure": {"cell": {"a": 4.194, "b": 12.028, "c": 11.141}, "sites": [["La", "8f", 0, 0.1386, 0.0719], ["Hf", "4c", 0, 0.8311, 0.25], ["O", "4c", 0, 0.2839, 0.25], ["O", "8f", 0, 0.0504, 0.6204], ["O", "8f", 0, 0.2807, 0.5966]], "relaxed_in": "r²SCAN", "starting_structure": "a calculated one from the Materials Project"}, "ground_state": {"method": "r²SCAN", "program": "dft", "energy_above_hull_meV_per_atom": 107, "magnetic_order": "none"}, "notes_on_the_results": {"notes": ["Every transition is moved up by 1.05 eV, which makes the least direct gap 5.11 eV, as in HSE06. The band gap in HSE06 is 5.04 eV, and without phonons nothing is absorbed between the two.", "The transition across r²SCAN's least direct gap, at Γ, is forbidden or nearly so: its Kane energy 2|p|²/m is under 0.01 eV. The first transition at that point whose mean Kane energy is 1 eV or more lies 1.34 eV higher.", "Direct absorption that is under 1 per μm, but can still matter in a thick piece, begins at the least direct gap of 5.11 eV.", "Some polarisation reaches 1 per μm at 5.27 eV, and at 5.93 eV all of them do, a spread of 0.66 eV. By axis, it is first reached at 5.93 eV along a, 5.83 eV along b and 5.27 eV along c.", "Up to 12 eV, the mean ε₂, smoothed, has peaks of 5.2 at 8.2 eV and 4.8 at 10.2 eV.", "The onsets share the error of HSE06's gap. In our tests on crystals other than halides to which it gave 4 to 6 eV, HSE06 missed 14 measured band gaps by 0.4 eV on average, nearly always too narrow, and 28 edges of absorption by as much, either way.", "The remaining notes are on the crystal's structure and ground state.", "Another structure of this formula, one from the Materials Project in space group Pnma, lies 80 meV per atom below the crystal."]}, "run_times": {"this_property": ["HSE06 single point with band energies (16 atoms, 24 k-points, bands at 4 k-points): 19 s on 16 vCPUs (AMD EPYC).", "r²SCAN single point with independent-particle optics, 2 runs (16 atoms, 80 k-points): 27 s (1 k-point for the optics, 89 empty bands) and 7.2 min (115 empty bands) on 4 vCPUs (AMD EPYC).", "Together these used 36 vCPU-minutes."]}}